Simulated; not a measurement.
{"formula": "PbWO4", "space_group": "I4_1/a", "property": "an insulator's quasiparticle gap, as photoemission measures it", "method": {"name": "G₀W₀, starting from the crystal as relaxed in r²SCAN", "program": "dft", "settings": {"start": "r²SCAN"}, "as_run": ["G₀W₀ from r²SCAN, by the DFT code, on the structure that r²SCAN relaxed in the DFT code, with the screening's full dependence on frequency and without spin–orbit coupling or phonons."], "by_quantity": ["band gap, least direct gap: G₀W₀ from r²SCAN"], "in_general": "One step of many-body perturbation theory corrects a starting functional's band edges for screened exchange and correlation. Excitons, phonons and spin–orbit coupling, which usually lower absorption edges, are left out. Started from r²SCAN it averaged 0.1 eV above 24 simple solids' measured gaps, and started from HSE06 0.3, scattering by 0.2. From r²SCAN, shallow filled d levels left gaps too narrow, by 1.4 eV in CuCl and 0.5 in ZnO, probably partly because our basis is incomplete. The DFT code calculates the quasiparticle levels. Our own scripts extrapolate them in plane waves and k-points, interpolate the corrections onto the crystal's denser bands, and for heavy atoms may estimate spin–orbit coupling from its effect in r²SCAN."}, "notes": ["G₀W₀ from r²SCAN, by the DFT code, on the structure that r²SCAN relaxed in the DFT code, with the screening's full dependence on frequency and without spin–orbit coupling or phonons."], "caution": "Some of these results are doubtful; see the notes after them.", "values": {"band_gap_by_G₀W₀_from_r²SCAN_in_eV": 5.09, "least_direct_gap_by_G₀W₀_from_r²SCAN_in_eV": 5.18, "excess_of_the_least_direct_gap_over_the_band_gap_by_G₀W₀_from_r²SCAN_in_eV": 0.09}, "structure": {"origin_choice": 2, "cell": {"a": 5.482, "c": 12.029}, "sites": [["Pb", "4a", 0, 0.25, 0.125], ["W", "4b", 0, 0.25, 0.625], ["O", "16f", 0.1412, 0.0182, 0.7073]], "relaxed_in": "r²SCAN", "starting_structure": "a measured one from the Crystallography Open Database"}, "notes_on_the_results": {"notes": ["Band gap by G₀W₀: 5.09 eV, indirect, from a point near k = (0.34, 0.4, 0) to a point near k = (0.46, 0, 0). The least direct gap is 5.18 eV, at a point near k = (0.46, 0, 0). Here k is in the reciprocal axes of the conventional cell.", "In r²SCAN, G₀W₀'s two edge states lie 3.67 eV apart. With bare exact exchange in place of r²SCAN's exchange and correlation they would lie 11.8 eV apart, so screening takes back 6.7 eV. The quasiparticles' weights Z are 0.78 at the top and 0.81 at the bottom.", "Convergence: 64 k-points, with the screening and the empty bands cut off at 100 eV, give an unconverged 4.88 eV. Extrapolating the mesh, from 27 and 64 points, changes that by +0.01 eV. Extrapolating the basis, by runs with harder PAW files and cutoffs of up to 260 eV on a coarser mesh, and by a remainder that is fitted to higher cutoffs in small cells, changes it by +0.20 eV. An edge lies between the mesh's points, where the correction is interpolated. The numerical error is about ±0.08 eV, mostly from the basis.", "Spin–orbit coupling narrows r²SCAN's gap by 0.25 eV, and with its effect on each edge G₀W₀ would give about 4.84 eV."], "on_the_method": {"caveats": ["An edge lies between the mesh's points, where the correction is interpolated. The numerical error is about ±0.08 eV, mostly from the basis."], "uncertainty_of_the_calculation": {"band gap": "0.08 eV"}}}, "run_times": {"this_calculation": ["G₀W₀@r²SCAN quasiparticle energies with their ground state, 4 runs (12 atoms): from 30 s (4 k-points, 462 bands, 100 eV screening cutoff) to 2.8 min (4 k-points, 944 bands, 165 eV screening cutoff) on 4 vCPUs (Intel Xeon), summing to 7.2 min.", "G₀W₀@r²SCAN quasiparticle energies with their ground state, 2 runs (12 atoms): 3.8 min (4 k-points, 1,794 bands, 260 eV screening cutoff) and 10 min (4×4×4 k-mesh, 462 bands, 100 eV screening cutoff) on 16 vCPUs.", "r²SCAN single point with band energies, 2 runs (12 atoms, 75 k-points): 4 s (bands at 3 k-points) and 20 s (bands at 12 k-points) on 4 vCPUs (Intel Xeon).", "r²SCAN+SOC single point with band energies (12 atoms, 75 k-points, with a search for the band edges over many further k-points): 3.7 min on 16 vCPUs (Intel Xeon).", "Together these used 5.3 vCPU-hours."]}}